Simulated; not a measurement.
{"formula": "Zr3ZnAl", "space_group": "Cmcm", "property": "electric field gradients and quadrupole couplings", "method": {"name": "r²SCAN", "program": "dft", "known_error": "In our tests on 74 crystals, 83 quadrupole couplings of various elements lay typically 10% from the measured ones, and within 25% four times in five, though small ones can be far off."}, "notes": ["The gradients are for atoms at rest. Vzz is the tensor's principal value of largest size. A coupling is the size of eQVzz/h, for the isotope's tabulated quadrupole moment Q (Stone, IAEA, INDC(NDS)-0833, 2021). A site's number counts its element's sites in the structure's order."], "caution": "Some of these results are doubtful; see the notes after them.", "structure": {"cell": {"a": 4.753, "b": 17.729, "c": 4.753}, "sites": [["Zr", "4c", 0, 0.0561, 0.25], ["Zr", "4c", 0, 0.2499, 0.25], ["Zr", "4c", 0, 0.4433, 0.25], ["Zn", "4c", 0, 0.6524, 0.25], ["Al", "4c", 0, 0.8455, 0.25]], "relaxed_in": "r²SCAN", "starting_structure": "a calculated one from the Alexandria database"}, "values": {"sites": {"Zr1": {"Vzz_1e21_V_per_m2": 2.68, "asymmetry": 0.06, "isotope": "91Zr", "quadrupole_coupling_size_MHz": 11.4, "highest_NQR_line_MHz": 3.41}, "Zr2": {"Vzz_1e21_V_per_m2": -0.49, "asymmetry": 0.04, "isotope": "91Zr", "quadrupole_coupling_size_MHz": 2.08, "highest_NQR_line_MHz": 0.624}, "Zr3": {"Vzz_1e21_V_per_m2": 2.11, "asymmetry": 0.06, "isotope": "91Zr", "quadrupole_coupling_size_MHz": 9.0, "highest_NQR_line_MHz": 2.7}, "Zn": {"Vzz_1e21_V_per_m2": -1.05, "asymmetry": 0.02, "isotope": "67Zn", "quadrupole_coupling_size_MHz": 3.09, "highest_NQR_line_MHz": 0.928}, "Al": {"Vzz_1e21_V_per_m2": -0.12, "asymmetry": 0.07, "Vzz_axis": "along b", "isotope": "27Al", "quadrupole_coupling_size_MHz": 0.434, "highest_NQR_line_MHz": 0.13}}}, "ground_state": {"method": "r²SCAN", "program": "dft", "energy_above_hull_meV_per_atom": 78, "magnetic_order": "none"}, "notes_on_the_results": {"notes": ["By Löwdin's projections, Al's p orbital along the axis of Vzz holds 0.91 electrons, and the two across it 0.94 each on average. These counts move charge from anions to cations, so they compare only between sites with like neighbours, and to about 0.03 electron. In our tests an imbalance of under 0.2 electron followed the gradient poorly.", "At Zr1, Zr2, Zr3 and Zn, a coarser mesh of k-points may change the gradient by up to a quarter, or by 0.04 × 10²¹ V/m² where it is small."]}, "run_times": {"this_property": ["r²SCAN single point with electric field gradients, 2 runs (10 atoms): 13 s (1,080 k-points) and 20 s (1,944 k-points) on 16 vCPUs (AMD EPYC).", "r²SCAN single point (10 atoms, 448 k-points): 33 s on 4 vCPUs (AMD EPYC).", "Together these used 11 vCPU-minutes."]}}